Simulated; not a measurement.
{"formula": "ScSbO4", "space_group": "Cmmm", "property": "Mössbauer parameters", "of": {"nucleus": "121Sb"}, "method": {"name": "r²SCAN", "program": "dft", "known_error": "In our tests its isomer shifts missed 16 measured ones by 0.5 mm/s on average, and its quadrupole couplings missed 83 measured ones of various elements, three of them Sb's, by 10% in the median."}, "notes": ["The parameters are for atoms at rest. Velocities are for the γ ray of 37.13 keV. The coupling is eQVzz, for the ground level's tabulated quadrupole moment Q of −543 mb (Stone, IAEA, INDC(NDS)-0833, 2021).", "The isomer shift is against InSb, from the density at the nucleus by a straight line that is fitted to the measured shifts of 16 sites. In our tests that line put InSb itself at +0.47 mm/s, and not at zero. How well it ranks similar crystals hasn't been tested.", "Spin–orbit coupling is left out, which can move the gradients at and beside Sb. In our tests it moved some heavy elements' by next to nothing, and Bi's in Bi₂Se₃ by over half.", "Where the asymmetry is near 1, the signs and Vzz's axis say little.", "The remaining notes are on the crystal's structure and ground state.", "The gap in r²SCAN is typically 20 to 30% too narrow, by our tests."], "structure": {"cell": {"a": 6.598, "b": 6.88, "c": 3.136}, "sites": [["Sc", "2a", 0, 0, 0], ["Sb", "2c", 0.5, 0, 0.5], ["O", "4h", 0.205, 0, 0.5], ["O", "4i", 0, 0.3129, 0]], "relaxed_in": "r²SCAN", "starting_structure": "a calculated one, made by putting other elements into a structure from the Materials Project or the Crystallography Open Database and relaxing it with the learned potential PET-OMat"}, "values": {"sites": {"Sb": {"isomer_shift_mm_per_s": 8.11, "quadrupole_coupling_mm_per_s": -5.36, "Vzz_1e21_V_per_m2": 12.2, "asymmetry": 0.93, "Vzz_axis": "along b"}}}, "ground_state": {"method": "r²SCAN", "program": "dft", "energy_above_hull_meV_per_atom": 0, "magnetic_order": "none"}, "notes_on_the_results": {"notes": ["By Löwdin's projections, Sb's valence shell holds 0.99 s and 1.75 p electrons, of which the p orbital along the axis of Vzz holds 0.57 electrons, and the two across it 0.59 each on average. These counts move charge from anions to cations, so they compare only between sites with like neighbours, and to about 0.03 electron. In our tests an imbalance of under 0.2 electron followed the gradient poorly. In a few test crystals an s electron was worth about −19 mm/s of shift, and a p electron +1."]}, "run_times": {"this_property": ["r²SCAN single point with electric field gradients (6 atoms, 512 k-points): 6 s on 4 vCPUs (AMD EPYC).", "r²SCAN single point (6 atoms, 512 k-points): 8 s on 4 vCPUs (AMD EPYC).", "Together these used 56 vCPU-seconds."]}}